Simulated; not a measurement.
{"formula": "BaSr2Al6", "space_group": "P6/mmm", "property": "optical response and colour of a metal", "method": {"name": "r²SCAN", "program": "dft", "known_error": "In our tests on 21 metals, its reflectance near 633 nm missed the measured one by 4 percentage points in the median, but by 19 to 28 in copper, TiN and AuAl₂, and in an earlier test by 38 in VN."}, "notes": ["The spectrum is that of independent particles, without local fields or spin–orbit coupling. The free electrons' damping isn't calculated, but taken as 0.1 eV. The transitions between bands are smeared by 0.1 eV, and their lifetimes, which would smooth peaks and dips, are left out.", "A reflectance is a flat surface's at normal incidence, and the colour is that of its mirror reflection in daylight. They and ε are means over polarisations. The film is free-standing and has that mean ε, and the sunlight is AM1.5G. The sphere is far smaller than the wavelength, and a value for a range is a mean over photon energy. The dip is the lowest clear local minimum from 390 to 750 nm, and its place is only rough.", "The lowest plasmon is taken as the first energy at which ε₁ rises through zero with an ε₂ under 2, or under 5 if that zero is sharp. The strongest peak of energy loss can lie far higher. Over 8 eV ε₁ often grazes zero, so the plasmon can be many eV wide, and another zero could have counted. Its energy hasn't been tested against measurement."], "structure": {"cell": {"a": 7.83, "c": 4.994}, "sites": [["Ba", "1a", 0, 0, 0], ["Sr", "2c", "1/3", "2/3", 0], ["Al", "6k", 0.3357, 0, 0.5]], "relaxed_in": "r²SCAN", "starting_structure": "a calculated one from the Alexandria database"}, "values": {"unscreened_plasma_energy_of_free_electrons_eV": 2.81, "least_unscreened_plasma_energy_over_polarisations_eV": 2.05, "polarisation_of_plasmon_and_onset": "across c", "lowest_plasmon_eV": 10.77, "interband_onset_eV": null, "reflectance_percent": {"450 nm": 50, "550 nm": 31, "633 nm": 37, "650 nm": 42}, "permittivity_at_633_nm": {"ε1": 0.39, "ε2": 6.7}, "dip_in_reflectance": {"wavelength_nm": 590, "reflectance_percent": 28}, "interband_ε2": {"0.5 eV": 32, "0.75 eV": 19, "1 eV": 18, "1.25 eV": 25, "1.5 eV": 16, "2 eV": 6.3, "3 eV": 13, "5 eV": 5.7}, "colour_CIELAB": {"L*": 64, "a*": 7, "b*": -19, "C*": 20}, "sunlight_absorbed_by_an_opaque_piece_percent": 52, "daylight_through_a_10_nm_film_percent": 46, "width_of_hyperbolic_range_eV": 0.0, "absorption_of_a_small_sphere_in_water_um2_per_um3": {"400 to 700 nm": 15, "700 to 1350 nm": 7.2}, "mean_interband_ε2_from_800_to_2500_nm": 21}, "ground_state": {"method": "r²SCAN", "program": "dft", "energy_above_hull_meV_per_atom": 37, "magnetic_order": "none"}, "notes_on_the_results": {"notes": ["The free electrons' plasma energy is 2.81 eV (3.1 across c and 2.0 along c). The plasmon is given for light polarised across c, where the crystal conducts best. That polarisation's ε₁ first rises through zero at 0.93 eV, but with an ε₂ of 21 that is too damped to count as a plasmon. The lowest zero that is sharp, or has little loss, is the plasmon at 10.77 eV.", "Up to 8 eV, the mean ε₂ of the transitions between bands has local peaks of 25 at 1.2 eV and 18 at 2.7 eV. For light polarised across c, the ε₂ of the transitions between bands is already over 1 at 0.3 eV, the lowest energy that is looked at, so no onset is given. A clear window, in which it stays under 1 just above the plasmon, is looked for only where the plasmon lies under 5 eV.", "At 633 nm, by axis, ε is −1.7 + 7.1i across c and 4.5 + 6.0i along c. Depending on the polarisation, it reflects 42% across c and 27% along c, a contrast of 15 points.", "Between 0.5 and 5 eV, a small sphere of it in water absorbs with its most prominent peak at 1.96 eV, where its cross-section for each volume is 23 μm² per μm³ and ε is −1.6 + 7.1i for the polarisation that absorbs most. By 5 eV that cross-section has risen further, to 111. The sphere's plasmon needs ε₁ near −3.5 and a small ε₂.", "From 2.67 eV to 4.23 eV, ε₁ is negative for one polarisation and positive for another, and that is the widest of several such stretches. But to count as hyperbolic it has to be larger in size than ε₂ in both, and no such range is 0.05 eV wide. Within that stretch it comes nearest at 3.24 eV, where ε is −5.9 + 10i across c and 6.3 + 11i along c."]}, "run_times": {"this_property": ["r²SCAN single point with independent-particle optics (9 atoms, 324 k-points, 112 bands, k·p interpolation between the k-points): 73 s on 4 vCPUs (AMD EPYC)."]}}